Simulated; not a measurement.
{"formula": "LaMoO4", "space_group": "P4/nbm", "property": "Bader charges", "method": {"name": "r²SCAN+U (U = 2.7 eV on Mo), with Bader's analysis of the density", "program": "our DFT code", "known_error": "In our tests on over 100 crystals, our DFT code's and VASP's mean charges of an element differed by 0.01 e in the median, and by about 0.3 e at most, in perchlorates, where our DFT code's match a calculation with all the electrons."}, "notes": ["A Bader charge is not an oxidation state: in a salt it's usually smaller, and in an alloy it also counts how the atoms share the space.", "Our own script averages the atoms' charges, and gives any maximum of the density on a bond between two like atoms of a non-metal or metalloid to those atoms.", "The remaining notes are on the crystal's structure and ground state.", "The gap in r²SCAN+U may be too narrow, but a U on Mo or W can also open a gap in a crystal that is really a metal.", "r²SCAN+U can choose the wrong magnetic order, or give one to a crystal that really has none.", "A U can give moments to a compound with one d electron that really has none, as it does the metal SrVO₃, and VO₂, whose ions really pair."], "caution": "The crystal's structure or ground state is in some doubt; see the notes after the results.", "values": {"mean_charges_e": {"La": 2.24, "Mo": 2.55, "O": -1.2}, "mean_basin_volumes_Å3": {"La": 17.7, "Mo": 11.0, "O": 13.8}}, "structure": {"origin_choice": 2, "cell": {"a": 5.697, "c": 5.173}, "sites": [["La", "2a", 0.25, 0.25, 0], ["Mo", "2d", 0.75, 0.25, 0.5], ["O", "8m", 0.0773, 0.9227, 0.2626]], "relaxed_in": "r²SCAN+U (U = 2.7 eV on Mo)", "starting_structure": "a calculated one from the Alexandria database"}, "ground_state": {"method": "r²SCAN+U", "program": "our DFT code", "energy_above_hull_meV_per_atom": 38, "magnetic_order": "antiferromagnetic"}, "notes_on_the_results": {"notes": ["The remaining notes are on the crystal's structure and ground state.", "The crystal's relaxation began in space group Pnc2 with 12 atoms in the primitive cell, and ended within 0.03 Å of the higher symmetry of space group P4/nbm.", "Another structure of this formula, one from Alexandria in space group C2/c, lies 28 meV per atom below the crystal."]}, "run_times": {"this_property": ["Our DFT code, r²SCAN+U single point with Bader charges (12 atoms, 240 k-points, spin-polarised): 31 s on 16 vCPUs (AMD EPYC)."]}}